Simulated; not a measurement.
{"formula": "Cu2MnGeSe4", "space_group": "I-42m", "property": "relaxed structure and formation energy", "method": {"name": "r²SCAN", "program": "dft", "known_error": "On compounds other than oxides and halides in our tests, it missed measured formation enthalpies by 0.06 eV per atom and volumes by 1.6% on average. Its competing phases and elements may have used any of our builds. Put on one zero, their energies agreed within 0.13 meV per atom in nine of ten, but about one magnetic run in fifty ended in another state."}, "notes": ["A learned potential took the relaxation's first steps, and DFT finished it. No distortion of lower symmetry was looked for, except any that an order of spins or orbitals brings, so the crystal may be unstable against one.", "The hull is built from a list of measured and predicted phases of these elements, in the same method. Most of those were relaxed by a learned potential and then loosely by DFT, which in a few left the potential's cell as it was.", "In our tests the cohesive energies of 22 transition metals missed by 0.4 eV per atom on average, and a compound carries its elements' errors in proportion.", "Our list of phases has no other structure of this formula, so none was compared.", "Its gap is called direct or indirect in the zone of the magnetic cell, which is twice as large as the crystal's primitive cell and folds its bands.", "r²SCAN can choose the wrong magnetic order, or give one to a crystal that really has none."], "caution": "Some of these results are doubtful; see the notes after them.", "values": {"formation_energy_eV_per_atom": -0.456, "energy_above_hull_meV_per_atom": 8, "cohesive_energy_eV_per_atom": 3.58, "band_gap_eV": 0.42, "gap_is_direct": true, "least_direct_gap_eV": 0.42, "density_g_per_cm3": 5.31, "volume_Å3_per_atom": 22.31, "magnetic_order": "antiferromagnetic", "kind_of_order_is_decided_in_this_method": true, "net_moment_μB_per_formula_unit": 0.0, "dimensions_of_bonding": 3, "is_polar": false, "nearest_neighbours_Å": {"Cu–Se": 2.4, "Ge–Se": 2.41, "Mn–Se": 2.55}, "neighbours": {"Cu": "4 Se at 2.40 Å [CuSe₄ tetrahedron, angles 107 to 113°]", "Mn": "4 Se at 2.55 Å [MnSe₄ tetrahedron]", "Ge": "4 Se at 2.41 Å [GeSe₄ tetrahedron]", "Se": "2 Cu at 2.40 Å, 1 Ge at 2.41 Å and 1 Mn at 2.55 Å"}, "shortest_distances_of_other_pairs_Å": {"Cu–Mn": 3.96, "Cu–Ge": 3.96}, "lowest_mixture_of_other_formulas": [{"formula": "Cu5Ge2Se7", "space_group": "C2", "share_of_atoms": 0.7, "formation_energy_eV_per_atom": -0.311, "structure_is_by_analogy": true}, {"formula": "MnSe", "space_group": "F-43m", "share_of_atoms": 0.25, "formation_energy_eV_per_atom": -0.94, "structure_is_from": "the Materials Project"}, {"formula": "GeSe2", "space_group": "P2_1/c", "share_of_atoms": 0.037, "formation_energy_eV_per_atom": -0.317, "structure_is_from": "the Materials Project"}, {"formula": "Ge", "share_of_atoms": 0.013}], "energy_above_that_mixture_meV_per_atom": 8}, "measured": ["Measured on MnCu2GeSe4 (Pmn21): band gap 1.48 eV.", "Measured on Cu2MnGeSe4 (orthorhombic, Pmn21): density 5.26 g/cm³ (calculated from lattice parameters).", "Measured on Cu2MnGeSe4 (orthorhombic, Pmn21): density 5.29 g/cm³ (calculated from lattice parameters)."], "structure": {"cell": {"a": 5.68, "c": 11.065}, "sites": [["Cu", "4d", 0, 0.5, 0.25], ["Mn", "2a", 0, 0, 0], ["Ge", "2b", 0, 0, 0.5], ["Se", "8i", 0.2392, 0.2392, 0.3691]], "relaxed_in": "r²SCAN", "before_relaxation": {"source": "a calculated one from the Alexandria database", "space_group": "I-42m", "cell": {"a": 5.715, "c": 11.193}, "sites": [["Cu", "4d", 0, 0.5, 0.25], ["Mn", "2a", 0, 0, 0], ["Ge", "2b", 0, 0, 0.5], ["Se", "8i", 0.2436, 0.2436, 0.3693]]}}, "notes_on_the_results": {"notes": ["Through its 4 Se, Cu shares corners with 4 Cu (Cu–Se–Cu 113°), 4 Mn and 4 Ge. Through its 4 Se, Mn shares corners with 8 Cu and 4 Ge. Through its 4 Se, Ge shares corners with 8 Cu and 4 Mn.", "The formation energy is relative to fcc Cu, antiferromagnetic δ-Mn (lower in r²SCAN than its usual form), diamond Ge and trigonal Se.", "The MnSe in the mixture lies 40 meV per atom below its usual form, which is in space group Fm-3m (COD 1541251).", "Without a U, the gap in r²SCAN of a compound with moments on an open d shell can be several times too narrow."]}, "run_times": {"relaxation_and_ground_state": ["The learned potential PET-OMat, first guess at the structure, which DFT may not use (8 atoms): 11 s on 4 vCPUs (AMD EPYC).", "r²SCAN single point, 5 runs (spin-polarised): from 12 s (8 atoms, 75 k-points) to 38 s (16 atoms, 100 k-points, light settings) on 4 vCPUs (AMD EPYC), summing to 2.0 min.", "r²SCAN single point, 4 runs (16 atoms, spin-polarised): from 14 s (108 k-points, light settings) to 45 s (300 k-points) on 16 vCPUs (AMD EPYC), summing to 1.9 min.", "r²SCAN relaxation (8 atoms, 245 k-points, spin-polarised, 5 steps): 18 s on 16 vCPUs (AMD EPYC).", "r²SCAN single point with band energies, 2 runs (16 atoms, 300 k-points, spin-polarised): 46 s (bands at 6 k-points) and 1.7 min (bands at 140 k-points) on 16 vCPUs (AMD EPYC).", "Together these used 84 vCPU-minutes."]}}